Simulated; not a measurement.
{"material": "Ni₄B₃ on 4H-SiC(0001)", "family": "contacts to silicon carbide", "design": {"semiconductor": "4H-SiC", "face": "(0001)", "contact": "Ni4B3"}, "name": "Ni₄B₃ on 4H-SiC(0001)", "semiconductor": "4H-SiC", "semiconductor_face": "(0001)", "contact": "Ni4B3", "contact_structure": "relaxed from COD 1510942", "contact_space_group": "C2/c", "spin": "none, so any magnetic order is left out", "terminating_element": null, "segregated_element": null, "method": "Periodic cells of alternating semiconductor and contact, each with two interfaces and its own orientation of the contact, which takes the strain. The learned potential PET-MAD chose each cell's endings and arrangement. Our DFT code then relaxed all but the semiconductor's middle in r²SCAN (PAW, 480 eV). A barrier joins r²SCAN's Fermi level to the bulk's HSE06 band edges through the electrostatic potential in that middle, with spin–orbit coupling in the valence edge. It is the named face's, and the interface energy is the mean of that face's and the opposite one's. The interface energy is against the bulk semiconductor and the strained contact, whose strain energy is the learned potential's, at the chemical potentials given, which are in the middle of any range that is left free, and against the pure element for any added atoms. That with no reservoir has each cell at the potentials that favour it least, of those that the two crystals allow. A relaxation has settled once its forces are under 0.12 eV/Å and the next step promises under 0.03 eV, or once they are under 0.35 eV/Å and two steps have gained under 0.03 eV.", "check_against_measurements": {"summary": "This method failed its comparison with measurements on such contacts. Against 8 published barriers of cleanly laid or reacted contacts on bare 6H-SiC, it was 0.39 eV off (root mean square), and 0.18 eV too high on average. Seven more, on oxygen-covered 3C-SiC, were 0.71 eV too low. Over all 15, the difference between two contacts was 0.51 eV off, which is worse than the 0.41 eV of predicting none, and had the right sign in only 12 of 23 pairs that differ by 0.2 eV or more. Most compounds, and interface energies, are unchecked. The calculated gaps are 0.11 to 0.14 eV under the measured ones in Hara's thesis (Kyoto University). So these values are this method's, and aren't known to be a real contact's.", "properties": {}}, "notes": ["on this polar face the barrier is rough, as the potential's slope in the semiconductor's middle is followed in a straight line to the face", "every interface is clean and at 0 K; the search lets the outer 3 to 4 Å of each crystal mix, which for a reactive metal can take up most or all of the contact, as that may be only 11 Å thick", "the search is short and can miss the lowest arrangement, and the barriers have no image lowering or band bending", "the k-mesh is shifted to leave out the zone's centre, so states at a band's very edge aren't sampled; a negative barrier means that the Fermi level lies in the band, and its size is rough", "VASP supplied the band edges' small steps from the k-mesh to the true extrema, and the spin–orbit shift", "the search could add or remove outer atoms, so the element that meets the contact needn't be the one that usually ends this face"], "electron_barrier_eV": 1.54, "hole_barrier_eV": 1.6, "hse06_band_gap_eV": 3.14, "interface_energy_J_per_m2": 1.76, "interface_energy_with_no_reservoir_J_per_m2": 2.26, "values_are": "means over the cells", "cells_without_a_result": 0, "barrier_standard_error_eV": 0.16, "barrier_standard_error_is": "from the 0.27 eV by which such a contact's cells usually scatter", "chemical_potentials_against_the_elements_eV": {"Si": -0.36, "C": -0.36, "Ni": -0.24, "B": -0.33}, "cells": [{"contact_face": "(110)", "contact_strains_percent": [4.9, 2.1], "area_angstrom2": 65.5, "formula": "C64B45Ni64Si73", "electron_barrier_eV": 1.53, "hole_barrier_eV": 1.61, "interface_energy_J_per_m2": 1.68, "rough_electron_barrier_at_the_opposite_face_eV": 1.2, "k_mesh": [4, 4, 1], "largest_force_eV_per_angstrom": 0.03, "relaxation_settled": true, "thickest_mixed_layer_angstrom": 0.6, "contact_atoms": 109, "contact_atoms_over_3.6_angstrom_from_the_semiconductors": 70, "structure_from_the_learned_potential": {"lattice_angstrom": [[-1.538, 7.991, 0.0], [-7.689, -2.664, 0.0], [-4.222, 0.887, 36.953]], "species": ["Ni", "Ni", "B", "B", "Ni", "Ni", "Ni", "Ni", "Ni", "Ni", "B", "B", "B", "B", "B", "B", "B", "Ni", "Ni", "Ni", "Ni", "Ni", "Ni", "Ni", "Ni", "Si", "Si", "Si", "Si", "Si", "Si", "Si", "Si", "C", "C", "C", "C", "C", "C", "C", "C", "Si", "Si", "Si", "Si", "Si", "Si", "Si", "Si", "C", "C", "C", "C", "C", "C", "C", "C", "Si", "Si", "Si", "Si", "Si", "Si", "Si", "Si", "C", "C", "C", "C", "C", "C", "C", "C", "Si", "Si", "Si", "Si", "Si", "Si", "Si", "Si", "C", "C", "C", "C", "C", "C", "C", "C", "Si", "Si", "Si", "Si", "Si", "Si", "Si", "Si", "C", "C", "C", "C", "C", "C", "C", "C", "Si", "Si", "Si", "Si", "Si", "Si", "Si", "Si", "C", "C", "C", "C", "C", "C", "C", "C", "Si", "Si", "Si", "Si", "Si", "Si", "Si", "Si", "C", "C", "C", "C", "C", "C", "C", "C", "Si", "Si", "Si", "Si", "Si", "Si", "Si", "Si", "C", "C", "C", "C", "C", "C", "C", "C", "Si", "Si", "Si", "Si", "Si", "Si", "Si", "Si", "Ni", "Ni", "B", "Ni", "Si", "Ni", "Ni", "B", "Ni", "Ni", "Ni", "B", "B", "B", "B", "B", "B", "B", "Ni", "B", "Ni", "Ni", "Ni", "Ni", "B", "B", "Ni", "Ni", "Ni", "Ni", "Ni", "B", "B", "Ni", "Ni", "Ni", "Ni", "Ni", "Ni", "B", "B", "B", "B", "B", "B", "B", "B", "Ni", "Ni", "Ni", "Ni", "Ni", "Ni", "B", "B", "Ni", "Ni", "Ni", "Ni", "B", "B", "Ni", "Ni", "Ni", "Ni", "Ni", "Ni", "B", "B", "B", "B", "B", "B", "B", "B", "Ni", "Ni", "Ni", "Ni", "Ni", "Ni", "B", "B", "Ni", "Ni"], "cartesian_positions_angstrom": [[-6.993, 5.89, -13.436], [-2.993, 7.305, -13.364], [-6.233, 3.932, -13.339], [-2.415, 5.288, -13.3], [-3.971, 1.102, -13.238], [-7.825, -0.358, -13.185], [-2.762, 3.271, -13.029], [-6.537, 1.899, -12.954], [-4.602, 5.242, -12.928], [-8.341, 3.781, -12.931], [-7.488, -2.313, -12.811], [-5.751, -0.046, -12.738], [-1.911, 1.287, -12.676], [-4.802, 3.037, -12.605], [-1.043, 4.304, -12.54], [-4.079, -0.875, -12.652], [-6.929, 0.607, -11.356], [-2.709, -0.257, -11.315], [-2.778, 5.565, -11.23], [-6.189, 4.063, -11.259], [-6.285, -1.443, -11.208], [-1.278, 2.706, -11.088], [-4.869, 0.692, -11.019], [-7.943, 2.4, -10.898], [-3.928, 3.121, -10.848], [-7.969, 4.512, -9.846], [-5.998, 2.129, -9.828], [-2.864, 1.488, -9.808], [-4.464, -1.128, -9.768], [-4.62, 4.897, -9.765], [-7.842, -1.246, -9.681], [-2.803, 7.206, -9.676], [-1.896, 4.28, -9.671], [-6.135, 1.822, -7.935], [-7.715, 4.451, -7.914], [-3.047, 1.718, -7.894], [-4.608, -0.904, -7.87], [-4.609, 4.487, -7.868], [-7.677, -0.899, -7.853], [-1.587, 4.41, -7.845], [-3.068, 7.092, -7.812], [-7.679, 0.899, -7.301], [-4.617, 0.88, -7.288], [-6.158, 3.59, -7.281], [-3.115, 3.514, -7.244], [-6.143, -1.785, -7.238], [-1.535, 6.202, -7.225], [-4.609, 6.227, -7.195], [-1.528, 0.874, -7.19], [-1.534, 0.889, -5.321], [-3.088, 3.538, -5.353], [-6.148, -1.78, -5.35], [-7.682, 0.892, -5.387], [-1.532, 6.207, -5.343], [-4.612, 6.222, -5.322], [-4.618, 0.888, -5.377], [-6.156, 3.561, -5.374], [-7.683, -0.881, -4.723], [-1.538, 4.428, -4.73], [-4.616, -0.883, -4.719], [-6.152, 1.781, -4.738], [-7.687, 4.438, -4.72], [-3.07, 7.1, -4.709], [-3.084, 1.77, -4.718], [-4.619, 4.438, -4.721], [-7.69, -0.888, -2.836], [-1.538, 4.44, -2.836], [-4.614, -0.888, -2.836], [-6.152, 1.776, -2.836], [-7.69, 4.44, -2.836], [-3.076, 7.103, -2.836], [-3.076, 1.776, -2.836], [-4.614, 4.44, -2.836], [-6.152, 0.0, -2.205], [-7.69, 2.664, -2.205], [-3.076, 0.0, -2.205], [-4.614, 2.664, -2.205], [-6.152, 5.327, -2.205], [0.0, 0.0, -2.205], [-1.538, 2.664, -2.205], [-3.076, 5.327, -2.205], [-6.152, 0.0, -0.312], [-7.69, 2.664, -0.312], [-3.076, 0.0, -0.312], [-4.614, 2.664, -0.312], [-6.152, 5.327, -0.312], [0.0, 0.0, -0.312], [-1.538, 2.664, -0.312], [-3.076, 5.327, -0.312], [-7.69, -0.888, 0.312], [-1.538, 4.44, 0.312], [-4.614, -0.888, 0.312], [-6.152, 1.776, 0.312], [-7.69, 4.44, 0.312], [-3.076, 7.103, 0.312], [-3.076, 1.776, 0.312], [-4.614, 4.44, 0.312], [-7.69, -0.888, 2.199], [-1.538, 4.44, 2.199], [-4.614, -0.888, 2.199], [-6.152, 1.776, 2.199], [-7.69, 4.44, 2.199], [-3.076, 7.103, 2.199], [-3.076, 1.776, 2.199], [-4.614, 4.44, 2.199], [-1.538, 0.888, 2.83], [-3.076, 3.552, 2.83], [-6.152, -1.776, 2.83], [-7.69, 0.888, 2.83], [-1.538, 6.215, 2.83], [-4.614, 6.215, 2.83], [-4.614, 0.888, 2.83], [-6.152, 3.552, 2.83], [-1.538, 0.886, 4.73], [-3.072, 3.55, 4.726], [-6.151, -1.775, 4.728], [-7.69, 0.886, 4.728], [-1.54, 6.215, 4.727], [-4.607, 6.218, 4.728], [-4.614, 0.893, 4.724], [-6.154, 3.558, 4.725], [-7.69, -0.893, 5.351], [-1.537, 4.44, 5.351], [-4.608, -0.883, 5.339], [-6.154, 1.784, 5.343], [-7.698, 4.44, 5.351], [-3.071, 7.105, 5.362], [-3.077, 1.775, 5.353], [-4.609, 4.438, 5.343], [-4.607, 4.436, 7.227], [-6.156, 1.793, 7.229], [-4.604, -0.882, 7.229], [-1.537, 4.442, 7.241], [-7.69, -0.895, 7.248], [-7.706, 4.44, 7.246], [-3.077, 1.774, 7.25], [-3.065, 7.107, 7.269], [-6.151, 0.018, 7.822], [-6.154, 5.315, 7.824], [-1.539, 2.67, 7.864], [-3.063, 0.001, 7.875], [-4.617, 2.667, 7.878], [-3.075, 5.322, 7.882], [-7.695, 2.666, 7.888], [-9.224, 5.331, 7.92], [-6.167, 5.308, 9.68], [-6.149, 0.027, 9.704], [-1.529, 2.678, 9.748], [-3.082, 5.305, 9.776], [-4.621, 2.675, 9.784], [-3.057, 0.002, 9.787], [-7.696, 2.659, 9.8], [-9.225, 5.326, 9.906], [-4.645, -0.92, 10.215], [-7.679, -0.802, 10.376], [-3.061, 1.817, 10.425], [-6.158, 1.773, 10.438], [-4.656, 4.469, 10.427], [-1.55, 4.436, 10.447], [-7.633, 4.423, 10.467], [-3.074, 7.036, 10.494], [-3.288, -0.226, 11.917], [-7.488, -2.116, 12.196], [-4.942, 4.601, 12.427], [-6.889, 0.428, 12.576], [-5.184, -1.387, 12.569], [-5.486, 2.586, 12.624], [-3.025, 2.029, 12.672], [-8.844, 3.415, 12.722], [-1.565, 4.141, 12.73], [-7.118, 4.397, 12.758], [-3.169, 6.097, 12.814], [-0.987, 2.149, 12.974], [-4.698, 0.815, 13.08], [-7.452, 2.364, 13.255], [-3.634, 3.915, 13.327], [-3.364, -0.077, 13.923], [-7.343, -1.286, 14.022], [-6.138, 1.546, 14.254], [-5.281, 5.667, 14.216], [-2.349, 2.989, 14.295], [-1.435, 7.194, 14.364], [-1.645, 0.962, 14.498], [-5.469, -0.409, 14.592], [-7.988, 0.617, 14.771], [-3.543, 6.886, 14.726], [-7.349, 5.508, 14.75], [-4.131, 1.884, 14.808], [-6.762, 3.457, 14.965], [-2.853, 4.901, 14.962], [-7.224, -1.493, 16.03], [-3.361, -0.199, 16.006], [-8.118, 4.453, 16.195], [-4.273, 5.785, 16.175], [-2.249, 2.786, 16.297], [-6.09, 1.43, 16.297], [-8.478, 2.427, 16.58], [-4.623, 3.753, 16.542], [-2.523, 6.946, 16.579], [-6.345, 5.598, 16.553], [-7.867, 0.4, 16.803], [-4.01, 1.719, 16.809], [-2.876, 4.763, 17.048], [-6.709, 3.428, 17.036], [-6.501, -0.534, 17.693], [-2.649, 0.774, 17.676], [-1.52, 3.803, 17.986], [-5.364, 2.472, 17.973], [-8.352, 5.238, 18.091], [-4.522, 6.558, 18.09], [-0.879, 1.767, 18.205], [-4.719, 0.433, 18.203], [-7.135, 1.409, 18.508], [-3.294, 2.751, 18.498], [-1.245, -0.264, 18.479], [-5.088, -1.596, 18.481], [-2.124, 5.702, 18.702], [-5.968, 4.374, 18.694], [-6.474, -0.663, 19.768], [-2.635, 0.671, 19.747], [-7.36, 5.295, 19.931], [-3.52, 6.627, 19.92], [-1.408, 3.599, 20.015], [-5.262, 2.288, 20.006], [-7.689, 3.264, 20.253], [-3.856, 4.599, 20.248], [-1.77, 7.791, 20.289], [-5.617, 6.447, 20.31], [-7.052, 1.225, 20.562], [-3.213, 2.569, 20.539], [-2.092, 5.56, 20.758], [-5.934, 4.246, 20.767], [-5.746, 0.276, 21.453], [-1.874, 1.633, 21.387], [-8.378, 2.022, 21.685], [-4.546, 3.35, 21.686], [-6.082, -1.912, 21.827], [-2.23, -0.585, 21.797], [-7.827, -0.026, 22.105], [-3.977, 1.29, 22.025], [-6.294, 2.317, 22.213], [-2.481, 3.688, 22.187], [-0.525, 0.586, 22.174], [-4.361, -0.774, 22.201], [-1.356, 6.576, 22.364], [-5.187, 5.216, 22.405]]}, "structure_relaxed_in_r2scan": {"lattice_angstrom": [[-1.538, 7.991, 0.0], [-7.689, -2.664, 0.0], [-4.261, 0.818, 36.936]], "species": ["Ni", "Ni", "B", "B", "Ni", "Ni", "Ni", "Ni", "Ni", "Ni", "B", "B", "B", "B", "B", "B", "B", "Ni", "Ni", "Ni", "Ni", "Ni", "Ni", "Ni", "Ni", "Si", "Si", "Si", "Si", "Si", "Si", "Si", "Si", "C", "C", "C", "C", "C", "C", "C", "C", "Si", "Si", "Si", "Si", "Si", "Si", "Si", "Si", "C", "C", "C", "C", "C", "C", "C", "C", "Si", "Si", "Si", "Si", "Si", "Si", "Si", "Si", "C", "C", "C", "C", "C", "C", "C", "C", "Si", "Si", "Si", "Si", "Si", "Si", "Si", "Si", "C", "C", "C", "C", "C", "C", "C", "C", "Si", "Si", "Si", "Si", "Si", "Si", "Si", "Si", "C", "C", "C", "C", "C", "C", "C", "C", "Si", "Si", "Si", "Si", "Si", "Si", "Si", "Si", "C", "C", "C", "C", "C", "C", "C", "C", "Si", "Si", "Si", "Si", "Si", "Si", "Si", "Si", "C", "C", "C", "C", "C", "C", "C", "C", "Si", "Si", "Si", "Si", "Si", "Si", "Si", "Si", "C", "C", "C", "C", "C", "C", "C", "C", "Si", "Si", "Si", "Si", "Si", "Si", "Si", "Si", "Ni", "Ni", "B", "Ni", "Si", "Ni", "Ni", "B", "Ni", "Ni", "Ni", "B", "B", "B", "B", "B", "B", "B", "Ni", "B", "Ni", "Ni", "Ni", "Ni", "B", "B", "Ni", "Ni", "Ni", "Ni", "Ni", "B", "B", "Ni", "Ni", "Ni", "Ni", "Ni", "Ni", "B", "B", "B", "B", "B", "B", "B", "B", "Ni", "Ni", "Ni", "Ni", "Ni", "Ni", "B", "B", "Ni", "Ni", "Ni", "Ni", "B", "B", "Ni", "Ni", "Ni", "Ni", "Ni", "Ni", "B", "B", "B", "B", "B", "B", "B", "B", "Ni", "Ni", "Ni", "Ni", "Ni", "Ni", "B", "B", "Ni", "Ni"], "cartesian_positions_angstrom": [[-6.956, 5.97, -13.453], [-2.926, 7.381, -13.351], [-6.202, 4.014, -13.347], [-2.37, 5.362, -13.297], [-3.985, 1.182, -13.216], [-7.813, -0.313, -13.176], [-2.735, 3.355, -13.048], [-6.509, 1.966, -12.965], [-4.594, 5.308, -12.921], [-8.279, 3.827, -12.9], [-7.408, -2.271, -12.804], [-5.742, 0.022, -12.716], [-1.938, 1.371, -12.681], [-4.773, 3.11, -12.627], [-0.989, 4.342, -12.548], [-4.071, -0.806, -12.58], [-6.902, 0.67, -11.382], [-2.63, -0.126, -11.327], [-2.762, 5.567, -11.231], [-6.167, 4.005, -11.246], [-6.284, -1.411, -11.211], [-1.272, 2.69, -11.085], [-4.838, 0.637, -10.978], [-7.933, 2.416, -10.892], [-3.898, 3.127, -10.864], [-7.951, 4.545, -9.857], [-5.976, 2.102, -9.833], [-2.916, 1.516, -9.762], [-4.45, -1.144, -9.738], [-4.626, 4.879, -9.757], [-7.86, -1.295, -9.688], [-2.835, 7.165, -9.673], [-1.884, 4.275, -9.686], [-6.138, 1.816, -7.944], [-7.722, 4.448, -7.918], [-3.052, 1.713, -7.874], [-4.617, -0.915, -7.859], [-4.614, 4.472, -7.865], [-7.691, -0.92, -7.861], [-1.595, 4.403, -7.859], [-3.077, 7.082, -7.81], [-7.686, 0.887, -7.322], [-4.624, 0.873, -7.282], [-6.166, 3.58, -7.284], [-3.116, 3.512, -7.236], [-6.153, -1.794, -7.236], [-1.541, 6.196, -7.23], [-4.617, 6.212, -7.189], [-1.533, 0.864, -7.181], [-1.537, 0.882, -5.314], [-3.09, 3.534, -5.346], [-6.153, -1.785, -5.345], [-7.686, 0.884, -5.394], [-1.534, 6.202, -5.343], [-4.614, 6.216, -5.316], [-4.622, 0.883, -5.37], [-6.159, 3.556, -5.372], [-7.685, -0.886, -4.725], [-1.538, 4.424, -4.733], [-4.62, -0.888, -4.72], [-6.156, 1.776, -4.741], [-7.689, 4.433, -4.721], [-3.072, 7.095, -4.708], [-3.087, 1.765, -4.717], [-4.622, 4.433, -4.72], [-7.69, -0.888, -2.836], [-1.538, 4.44, -2.836], [-4.614, -0.888, -2.836], [-6.152, 1.776, -2.836], [-7.69, 4.44, -2.836], [-3.076, 7.103, -2.836], [-3.076, 1.776, -2.836], [-4.614, 4.44, -2.836], [-6.152, 0.0, -2.205], [-7.69, 2.664, -2.205], [-3.076, 0.0, -2.205], [-4.614, 2.664, -2.205], [-6.152, 5.327, -2.205], [0.0, 0.0, -2.205], [-1.538, 2.664, -2.205], [-3.076, 5.327, -2.205], [-6.152, 0.0, -0.312], [-7.69, 2.664, -0.312], [-3.076, 0.0, -0.312], [-4.614, 2.664, -0.312], [-6.152, 5.327, -0.312], [0.0, 0.0, -0.312], [-1.538, 2.664, -0.312], [-3.076, 5.327, -0.312], [-7.69, -0.888, 0.312], [-1.538, 4.44, 0.312], [-4.614, -0.888, 0.312], [-6.152, 1.776, 0.312], [-7.69, 4.44, 0.312], [-3.076, 7.103, 0.312], [-3.076, 1.776, 0.312], [-4.614, 4.44, 0.312], [-7.69, -0.888, 2.199], [-1.538, 4.44, 2.199], [-4.614, -0.888, 2.199], [-6.152, 1.776, 2.199], [-7.69, 4.44, 2.199], [-3.076, 7.103, 2.199], [-3.076, 1.776, 2.199], [-4.614, 4.44, 2.199], [-1.538, 0.888, 2.83], [-3.076, 3.552, 2.83], [-6.152, -1.776, 2.83], [-7.69, 0.888, 2.83], [-1.538, 6.215, 2.83], [-4.614, 6.215, 2.83], [-4.614, 0.888, 2.83], [-6.152, 3.552, 2.83], [-1.536, 0.886, 4.727], [-3.071, 3.548, 4.722], [-6.148, -1.778, 4.725], [-7.686, 0.885, 4.726], [-1.538, 6.214, 4.723], [-4.606, 6.215, 4.725], [-4.612, 0.89, 4.722], [-6.153, 3.555, 4.722], [-7.686, -0.895, 5.351], [-1.534, 4.438, 5.351], [-4.605, -0.886, 5.341], [-6.151, 1.782, 5.348], [-7.695, 4.437, 5.353], [-3.069, 7.104, 5.359], [-3.075, 1.774, 5.354], [-4.607, 4.435, 5.345], [-4.605, 4.433, 7.224], [-6.15, 1.788, 7.232], [-4.6, -0.887, 7.225], [-1.532, 4.439, 7.234], [-7.683, -0.897, 7.242], [-7.7, 4.434, 7.244], [-3.072, 1.771, 7.249], [-3.064, 7.103, 7.261], [-6.145, 0.014, 7.83], [-6.151, 5.313, 7.831], [-1.53, 2.667, 7.863], [-3.061, -0.004, 7.878], [-4.612, 2.665, 7.884], [-3.071, 5.316, 7.878], [-7.691, 2.66, 7.895], [-9.22, 5.327, 7.911], [-6.159, 5.308, 9.685], [-6.138, 0.026, 9.708], [-1.523, 2.67, 9.742], [-3.072, 5.299, 9.76], [-4.611, 2.676, 9.79], [-3.054, -0.001, 9.789], [-7.692, 2.654, 9.799], [-9.217, 5.317, 9.877], [-4.646, -0.928, 10.247], [-7.672, -0.812, 10.371], [-3.051, 1.81, 10.424], [-6.151, 1.777, 10.46], [-4.642, 4.476, 10.427], [-1.543, 4.427, 10.45], [-7.629, 4.42, 10.464], [-3.069, 7.027, 10.488], [-3.287, -0.225, 11.934], [-7.546, -2.103, 12.213], [-4.867, 4.606, 12.425], [-6.895, 0.419, 12.585], [-5.226, -1.373, 12.566], [-5.508, 2.608, 12.649], [-3.023, 2.017, 12.663], [-8.847, 3.422, 12.72], [-1.561, 4.154, 12.736], [-7.138, 4.412, 12.768], [-3.155, 6.095, 12.81], [-1.017, 2.168, 12.996], [-4.734, 0.824, 13.054], [-7.46, 2.377, 13.231], [-3.654, 3.866, 13.35], [-3.395, -0.052, 13.939], [-7.348, -1.301, 14.021], [-6.168, 1.556, 14.258], [-5.296, 5.724, 14.197], [-2.376, 3.003, 14.284], [-1.445, 7.218, 14.357], [-1.65, 0.974, 14.546], [-5.474, -0.382, 14.608], [-7.984, 0.592, 14.766], [-3.544, 6.892, 14.694], [-7.352, 5.517, 14.719], [-4.14, 1.876, 14.796], [-6.777, 3.464, 14.953], [-2.848, 4.912, 14.959], [-7.212, -1.498, 16.034], [-3.367, -0.195, 16.0], [-8.136, 4.455, 16.179], [-4.297, 5.794, 16.154], [-2.255, 2.825, 16.29], [-6.096, 1.486, 16.302], [-8.473, 2.421, 16.586], [-4.622, 3.769, 16.538], [-2.537, 6.928, 16.561], [-6.357, 5.581, 16.535], [-7.868, 0.397, 16.788], [-4.024, 1.73, 16.79], [-2.858, 4.785, 17.017], [-6.697, 3.455, 17.006], [-6.526, -0.552, 17.702], [-2.672, 0.762, 17.679], [-1.525, 3.794, 17.986], [-5.377, 2.477, 17.977], [-8.359, 5.241, 18.088], [-4.528, 6.571, 18.076], [-0.89, 1.767, 18.219], [-4.73, 0.437, 18.204], [-7.141, 1.37, 18.505], [-3.303, 2.718, 18.485], [-1.249, -0.273, 18.461], [-5.093, -1.604, 18.465], [-2.135, 5.7, 18.693], [-5.964, 4.376, 18.688], [-6.475, -0.664, 19.769], [-2.64, 0.671, 19.743], [-7.373, 5.298, 19.926], [-3.54, 6.633, 19.91], [-1.419, 3.62, 20.018], [-5.276, 2.309, 20.002], [-7.704, 3.267, 20.232], [-3.862, 4.6, 20.23], [-1.786, 7.777, 20.27], [-5.626, 6.44, 20.288], [-7.054, 1.225, 20.552], [-3.222, 2.577, 20.518], [-2.077, 5.57, 20.728], [-5.924, 4.258, 20.746], [-5.771, 0.271, 21.472], [-1.893, 1.645, 21.39], [-8.378, 2.022, 21.688], [-4.562, 3.342, 21.681], [-6.083, -1.898, 21.829], [-2.25, -0.576, 21.793], [-7.824, -0.018, 22.109], [-3.971, 1.287, 22.006], [-6.311, 2.287, 22.222], [-2.505, 3.671, 22.191], [-0.526, 0.593, 22.148], [-4.353, -0.783, 22.197], [-1.366, 6.584, 22.338], [-5.178, 5.212, 22.386]]}}, {"contact_face": "(001)", "contact_strains_percent": [2.7, -6.1], "area_angstrom2": 73.7, "formula": "C72B47Ni70Si81", "electron_barrier_eV": 1.7, "hole_barrier_eV": 1.43, "interface_energy_J_per_m2": 1.75, "rough_electron_barrier_at_the_opposite_face_eV": 1.08, "k_mesh": [4, 4, 1], "largest_force_eV_per_angstrom": 0.034, "relaxation_settled": true, "thickest_mixed_layer_angstrom": 0.0, "contact_atoms": 117, "contact_atoms_over_3.6_angstrom_from_the_semiconductors": 79, "structure_from_the_learned_potential": {"lattice_angstrom": [[-1.538, 7.991, 0.0], [-9.227, 0.0, 0.0], [-0.877, 3.749, 35.441]], "species": ["Ni", "Ni", "Ni", "Ni", "Ni", "B", "B", "B", "B", "B", "Ni", "Ni", "Ni", "Ni", "Ni", "Ni", "B", "B", "B", "B", "Ni", "Ni", "Ni", "Ni", "Ni", "Ni", "Ni", "Ni", "Ni", "Si", "Si", "Si", "Si", "Si", "Si", "Si", "Si", "Si", "C", "C", "C", "C", "C", "C", "C", "C", "C", "Si", "Si", "Si", "Si", "Si", "Si", "Si", "Si", "Si", "C", "C", "C", "C", "C", "C", "C", "C", "C", "Si", "Si", "Si", "Si", "Si", "Si", "Si", "Si", "Si", "C", "C", "C", "C", "C", "C", "C", "C", "C", "Si", "Si", "Si", "Si", "Si", "Si", "Si", "Si", "Si", "C", "C", "C", "C", "C", "C", "C", "C", "C", "Si", "Si", "Si", "Si", "Si", "Si", "Si", "Si", "Si", "C", "C", "C", "C", "C", "C", "C", "C", "C", "Si", "Si", "Si", "Si", "Si", "Si", "Si", "Si", "Si", "C", "C", "C", "C", "C", "C", "C", "C", "C", "Si", "Si", "Si", "Si", "Si", "Si", "Si", "Si", "Si", "C", "C", "C", "C", "C", "C", "C", "C", "C", "Si", "Si", "Si", "Si", "Si", "Si", "Si", "Si", "Si", "C", "C", "C", "C", "C", "C", "C", "C", "C", "Si", "Si", "Si", "Si", "Si", "Si", "Si", "Si", "Si", "Ni", "B", "B", "B", "Ni", "Ni", "Ni", "Ni", "Ni", "Ni", "Ni", "Ni", "B", "Ni", "B", "B", "B", "B", "B", "Ni", "Ni", "Ni", "Ni", "Ni", "B", "B", "B", "B", "Ni", "Ni", "Ni", "Ni", "Ni", "B", "B", "B", "B", "B", "Ni", "Ni", "Ni", "Ni", "Ni", "Ni", "Ni", "Ni", "Ni", "Ni", "B", "B", "B", "B", "B", "Ni", "Ni", "Ni", "Ni", "Ni", "B", "B", "B", "B", "B", "Ni", "Ni", "Ni", "Ni", "Ni", "B", "B", "B", "B", "B", "Ni", "Ni", "Ni", "Ni", "Ni", "Ni", "Ni", "Ni", "Ni", "Ni", "B", "B", "B", "B", "B"], "cartesian_positions_angstrom": [[-2.236, 6.393, -13.508], [-5.577, 4.845, -13.466], [-6.514, 0.046, -13.469], [-3.148, 1.609, -13.456], [-9.049, 3.242, -13.386], [-3.849, 7.639, -13.336], [-4.725, 2.882, -13.22], [-7.265, 6.06, -13.196], [-8.162, 1.235, -13.056], [-1.354, 4.46, -13.006], [-6.625, 2.498, -12.914], [-9.25, 5.896, -12.846], [-0.873, 1.02, -12.83], [-5.727, 7.347, -12.781], [-3.278, 4.222, -12.743], [-7.572, 4.518, -11.898], [-2.874, 7.28, -11.899], [-3.607, 2.524, -11.766], [-6.148, 5.718, -11.639], [-6.946, 0.89, -11.634], [-1.569, 2.951, -11.397], [-5.36, 3.704, -11.274], [-10.202, 7.919, -11.229], [-7.753, 6.984, -11.227], [-5.008, 1.191, -11.219], [-1.943, 5.632, -11.142], [-2.697, 0.587, -11.101], [-8.236, 2.394, -11.099], [-4.347, 6.056, -11.03], [-5.937, 7.311, -9.948], [-6.377, 2.183, -9.846], [-0.457, 1.565, -9.761], [-8.067, 4.384, -9.765], [-9.341, 6.523, -9.758], [-2.868, 7.244, -9.732], [-3.06, 2.234, -9.666], [-4.119, 4.357, -9.622], [-1.275, 4.27, -9.588], [-6.12, 7.127, -7.996], [-6.198, 1.81, -7.973], [-9.242, 7.042, -7.915], [-7.667, 4.427, -7.896], [-9.29, 1.754, -7.881], [-3.051, 7.103, -7.845], [-3.086, 1.808, -7.815], [-4.564, 4.465, -7.803], [-1.53, 4.406, -7.743], [-7.72, 0.863, -7.338], [-4.644, 0.904, -7.319], [-7.662, 6.217, -7.309], [-4.608, 6.241, -7.258], [-6.135, 3.57, -7.264], [-9.203, 3.521, -7.205], [-1.565, 0.883, -7.197], [-1.531, 6.199, -7.193], [-3.068, 3.554, -7.126], [-1.536, 6.214, -5.323], [-1.547, 0.886, -5.326], [-3.074, 3.553, -5.281], [-7.676, 6.216, -5.393], [-7.693, 0.879, -5.408], [-9.21, 3.539, -5.328], [-4.618, 6.23, -5.36], [-4.631, 0.89, -5.398], [-6.146, 3.551, -5.367], [-9.216, 7.104, -4.735], [-9.221, 1.763, -4.721], [-1.525, 4.435, -4.7], [-6.156, 7.111, -4.734], [-6.161, 1.772, -4.743], [-7.678, 4.442, -4.726], [-3.079, 7.102, -4.709], [-3.091, 1.768, -4.711], [-4.62, 4.449, -4.713], [-9.227, 7.103, -2.836], [-9.227, 1.776, -2.836], [-1.538, 4.44, -2.836], [-6.152, 7.103, -2.836], [-6.152, 1.776, -2.836], [-7.69, 4.44, -2.836], [-3.076, 7.103, -2.836], [-3.076, 1.776, -2.836], [-4.614, 4.44, -2.836], [-6.152, 0.0, -2.205], [-7.69, 2.664, -2.205], [-9.227, 5.327, -2.205], [-3.076, 0.0, -2.205], [-4.614, 2.664, -2.205], [-6.152, 5.327, -2.205], [0.0, 0.0, -2.205], [-1.538, 2.664, -2.205], [-3.076, 5.327, -2.205], [-6.152, 0.0, -0.312], [-7.69, 2.664, -0.312], [-9.227, 5.327, -0.312], [-3.076, 0.0, -0.312], [-4.614, 2.664, -0.312], [-6.152, 5.327, -0.312], [0.0, 0.0, -0.312], [-1.538, 2.664, -0.312], [-3.076, 5.327, -0.312], [-9.227, 7.103, 0.312], [-9.227, 1.776, 0.312], [-1.538, 4.44, 0.312], [-6.152, 7.103, 0.312], [-6.152, 1.776, 0.312], [-7.69, 4.44, 0.312], [-3.076, 7.103, 0.312], [-3.076, 1.776, 0.312], [-4.614, 4.44, 0.312], [-9.227, 7.103, 2.199], [-9.227, 1.776, 2.199], [-1.538, 4.44, 2.199], [-6.152, 7.103, 2.199], [-6.152, 1.776, 2.199], [-7.69, 4.44, 2.199], [-3.076, 7.103, 2.199], [-3.076, 1.776, 2.199], [-4.614, 4.44, 2.199], [-1.538, 6.215, 2.83], [-1.538, 0.888, 2.83], [-3.076, 3.552, 2.83], [-7.69, 6.215, 2.83], [-7.69, 0.888, 2.83], [-9.227, 3.552, 2.83], [-4.614, 6.215, 2.83], [-4.614, 0.888, 2.83], [-6.152, 3.552, 2.83], [-1.54, 6.22, 4.723], [-1.54, 0.891, 4.73], [-3.078, 3.551, 4.728], [-7.689, 6.217, 4.724], [-7.685, 0.892, 4.725], [-9.225, 3.554, 4.724], [-4.613, 6.212, 4.729], [-4.613, 0.886, 4.724], [-6.149, 3.554, 4.724], [-9.228, 7.106, 5.343], [-9.223, 1.777, 5.348], [-1.538, 4.443, 5.34], [-6.149, 7.101, 5.35], [-6.145, 1.782, 5.349], [-7.686, 4.442, 5.347], [-3.079, 7.106, 5.354], [-3.083, 1.775, 5.355], [-4.615, 4.435, 5.36], [-1.537, 4.444, 7.222], [-9.229, 7.107, 7.228], [-9.218, 1.778, 7.236], [-7.681, 4.444, 7.236], [-6.15, 7.101, 7.24], [-6.136, 1.789, 7.242], [-3.085, 7.105, 7.248], [-3.09, 1.773, 7.25], [-4.618, 4.432, 7.263], [-1.543, 2.662, 7.838], [-6.149, 0.011, 7.846], [-9.222, 5.328, 7.852], [-3.076, 5.323, 7.864], [-1.541, 7.99, 7.867], [-7.674, 2.671, 7.868], [-6.153, 5.334, 7.886], [-4.625, 7.992, 7.891], [-4.61, 2.664, 7.919], [-1.546, 2.658, 9.702], [-6.156, 0.022, 9.717], [-9.222, 5.324, 9.742], [-3.073, 5.315, 9.756], [-1.55, 7.986, 9.768], [-7.663, 2.673, 9.768], [-4.64, 7.986, 9.811], [-6.161, 5.344, 9.81], [-4.61, 2.672, 9.886], [-9.221, 1.79, 10.34], [-1.515, 4.419, 10.35], [-9.22, 7.109, 10.36], [-3.085, 7.091, 10.405], [-7.709, 4.442, 10.445], [-6.203, 7.131, 10.451], [-6.172, 1.747, 10.464], [-4.617, 4.484, 10.473], [-3.01, 1.761, 10.475], [-4.507, 2.474, 12.186], [-8.559, 6.904, 12.288], [-9.483, 2.086, 12.3], [-2.65, 5.314, 12.367], [-6.94, 5.659, 12.433], [-1.134, 4.044, 12.606], [-7.853, 0.793, 12.613], [-3.462, 7.109, 12.64], [-5.437, 0.146, 12.627], [-7.998, 3.421, 12.713], [-4.571, 4.958, 12.756], [-2.197, 1.797, 12.816], [-6.378, 2.063, 12.8], [-10.407, 6.573, 12.954], [-5.429, 6.852, 12.936], [-3.06, 3.627, 13.003], [-8.814, 5.25, 13.037], [-0.6, 0.469, 13.074], [-5.126, 1.654, 14.058], [-6.01, 3.565, 14.104], [-3.57, 0.379, 14.197], [-9.39, 2.024, 14.312], [-8.422, 6.817, 14.318], [-2.679, 5.146, 14.388], [-7.607, 4.771, 14.358], [-8.547, 0.055, 14.498], [-4.273, 6.441, 14.514], [-1.83, 3.208, 14.528], [-3.745, 2.888, 14.842], [-6.984, 1.334, 14.85], [-6.15, 6.082, 14.84], [-9.533, 4.535, 14.89], [-2.779, 7.738, 14.921], [-3.186, 6.087, 16.054], [-4.153, 1.236, 15.932], [-9.019, 7.68, 16.016], [-6.558, 4.404, 15.912], [-0.732, 2.886, 16.026], [-1.258, 6.397, 16.484], [-2.21, 1.607, 16.43], [-7.112, 7.974, 16.489], [-4.65, 4.795, 16.43], [-8.031, 3.183, 16.452], [-2.296, 4.135, 16.581], [-4.761, 7.347, 16.494], [-8.116, 5.732, 16.501], [-5.671, 2.563, 16.494], [-9.047, 0.953, 16.513], [-9.593, 4.502, 16.982], [-2.837, 7.7, 16.989], [-6.218, 6.08, 16.943], [-3.78, 2.878, 16.935], [-7.129, 1.305, 16.961], [-3.236, 6.028, 18.097], [-4.164, 1.224, 18.062], [-9.086, 7.633, 18.107], [-6.622, 4.417, 18.051], [-0.767, 2.824, 18.084], [-1.773, 7.372, 18.533], [-2.695, 2.576, 18.461], [-6.078, 0.973, 18.511], [-5.158, 5.748, 18.474], [-8.534, 4.183, 18.504], [-10.156, 5.374, 18.743], [-1.871, 0.568, 18.727], [-6.77, 6.952, 18.72], [-4.342, 3.751, 18.703], [-7.708, 2.16, 18.731], [-4.0, 5.378, 19.877], [-4.913, 0.589, 19.883], [-9.834, 6.981, 19.938], [-7.37, 3.787, 19.88], [-1.529, 2.187, 19.868], [-2.423, 4.074, 20.245], [-4.869, 7.262, 20.302], [-8.267, 5.654, 20.268], [-5.82, 2.452, 20.303], [-9.205, 0.845, 20.306], [-2.538, 6.639, 20.43], [-3.46, 1.872, 20.392], [-6.85, 0.257, 20.465], [-5.919, 5.07, 20.402], [-9.307, 3.465, 20.413], [-10.174, 5.345, 20.858], [-1.892, 0.521, 20.836], [-6.797, 6.949, 20.796], [-4.374, 3.741, 20.8], [-7.762, 2.152, 20.828]]}, "structure_relaxed_in_r2scan": {"lattice_angstrom": [[-1.538, 7.991, 0.0], [-9.227, 0.0, 0.0], [-0.873, 3.82, 35.452]], "species": ["Ni", "Ni", "Ni", "Ni", "Ni", "B", "B", "B", "B", "B", "Ni", "Ni", "Ni", "Ni", "Ni", "Ni", "B", "B", "B", "B", "Ni", "Ni", "Ni", "Ni", "Ni", "Ni", "Ni", "Ni", "Ni", "Si", "Si", "Si", "Si", "Si", "Si", "Si", "Si", "Si", "C", "C", "C", "C", "C", "C", "C", "C", "C", "Si", "Si", "Si", "Si", "Si", "Si", "Si", "Si", "Si", "C", "C", "C", "C", "C", "C", "C", "C", "C", "Si", "Si", "Si", "Si", "Si", "Si", "Si", "Si", "Si", "C", "C", "C", "C", "C", "C", "C", "C", "C", "Si", "Si", "Si", "Si", "Si", "Si", "Si", "Si", "Si", "C", "C", "C", "C", "C", "C", "C", "C", "C", "Si", "Si", "Si", "Si", "Si", "Si", "Si", "Si", "Si", "C", "C", "C", "C", "C", "C", "C", "C", "C", "Si", "Si", "Si", "Si", "Si", "Si", "Si", "Si", "Si", "C", "C", "C", "C", "C", "C", "C", "C", "C", "Si", "Si", "Si", "Si", "Si", "Si", "Si", "Si", "Si", "C", "C", "C", "C", "C", "C", "C", "C", "C", "Si", "Si", "Si", "Si", "Si", "Si", "Si", "Si", "Si", "C", "C", "C", "C", "C", "C", "C", "C", "C", "Si", "Si", "Si", "Si", "Si", "Si", "Si", "Si", "Si", "Ni", "B", "B", "B", "Ni", "Ni", "Ni", "Ni", "Ni", "Ni", "Ni", "Ni", "B", "Ni", "B", "B", "B", "B", "B", "Ni", "Ni", "Ni", "Ni", "Ni", "B", "B", "B", "B", "Ni", "Ni", "Ni", "Ni", "Ni", "B", "B", "B", "B", "B", "Ni", "Ni", "Ni", "Ni", "Ni", "Ni", "Ni", "Ni", "Ni", "Ni", "B", "B", "B", "B", "B", "Ni", "Ni", "Ni", "Ni", "Ni", "B", "B", "B", "B", "B", "Ni", "Ni", "Ni", "Ni", "Ni", "B", "B", "B", "B", "B", "Ni", "Ni", "Ni", "Ni", "Ni", "Ni", "Ni", "Ni", "Ni", "Ni", "B", "B", "B", "B", "B"], "cartesian_positions_angstrom": [[-2.278, 6.373, -13.501], [-5.609, 4.841, -13.46], [-6.534, 0.053, -13.467], [-3.167, 1.595, -13.477], [-9.075, 3.235, -13.388], [-3.871, 7.651, -13.291], [-4.73, 2.878, -13.187], [-7.278, 6.078, -13.17], [-8.163, 1.244, -13.047], [-1.349, 4.475, -12.945], [-6.618, 2.493, -12.893], [-9.265, 5.931, -12.825], [-0.888, 1.048, -12.816], [-5.757, 7.362, -12.768], [-3.297, 4.223, -12.748], [-7.588, 4.511, -11.922], [-2.869, 7.296, -11.894], [-3.581, 2.504, -11.782], [-6.152, 5.714, -11.614], [-6.927, 0.897, -11.615], [-1.593, 2.97, -11.344], [-5.353, 3.738, -11.262], [-10.193, 7.923, -11.251], [-7.733, 6.988, -11.214], [-5.003, 1.212, -11.176], [-1.941, 5.679, -11.128], [-2.698, 0.598, -11.084], [-8.262, 2.371, -11.11], [-4.345, 6.068, -11.025], [-5.934, 7.311, -9.932], [-6.395, 2.205, -9.837], [-0.462, 1.559, -9.754], [-8.03, 4.309, -9.779], [-9.341, 6.519, -9.776], [-2.892, 7.25, -9.722], [-3.112, 2.244, -9.661], [-4.137, 4.373, -9.599], [-1.266, 4.313, -9.593], [-6.118, 7.138, -7.991], [-6.201, 1.814, -7.962], [-9.246, 7.041, -7.93], [-7.667, 4.428, -7.903], [-9.3, 1.754, -7.88], [-3.047, 7.102, -7.844], [-3.09, 1.811, -7.819], [-4.575, 4.471, -7.791], [-1.525, 4.404, -7.753], [-7.725, 0.866, -7.341], [-4.647, 0.909, -7.313], [-7.664, 6.22, -7.318], [-4.611, 6.247, -7.254], [-6.139, 3.569, -7.257], [-9.206, 3.522, -7.203], [-1.567, 0.882, -7.193], [-1.528, 6.197, -7.196], [-3.07, 3.558, -7.134], [-1.536, 6.211, -5.323], [-1.55, 0.886, -5.321], [-3.071, 3.553, -5.284], [-7.676, 6.215, -5.394], [-7.695, 0.875, -5.405], [-9.208, 3.539, -5.326], [-4.617, 6.231, -5.354], [-4.631, 0.892, -5.389], [-6.146, 3.551, -5.36], [-9.216, 7.102, -4.737], [-9.221, 1.763, -4.722], [-1.525, 4.435, -4.702], [-6.156, 7.112, -4.735], [-6.161, 1.772, -4.742], [-7.676, 4.443, -4.727], [-3.08, 7.102, -4.71], [-3.091, 1.77, -4.711], [-4.618, 4.449, -4.715], [-9.227, 7.103, -2.836], [-9.227, 1.776, -2.836], [-1.538, 4.44, -2.836], [-6.152, 7.103, -2.836], [-6.152, 1.776, -2.836], [-7.69, 4.44, -2.836], [-3.076, 7.103, -2.836], [-3.076, 1.776, -2.836], [-4.614, 4.44, -2.836], [-6.152, 0.0, -2.205], [-7.69, 2.664, -2.205], [-9.227, 5.327, -2.205], [-3.076, 0.0, -2.205], [-4.614, 2.664, -2.205], [-6.152, 5.327, -2.205], [0.0, 0.0, -2.205], [-1.538, 2.664, -2.205], [-3.076, 5.327, -2.205], [-6.152, 0.0, -0.312], [-7.69, 2.664, -0.312], [-9.227, 5.327, -0.312], [-3.076, 0.0, -0.312], [-4.614, 2.664, -0.312], [-6.152, 5.327, -0.312], [0.0, 0.0, -0.312], [-1.538, 2.664, -0.312], [-3.076, 5.327, -0.312], [-9.227, 7.103, 0.312], [-9.227, 1.776, 0.312], [-1.538, 4.44, 0.312], [-6.152, 7.103, 0.312], [-6.152, 1.776, 0.312], [-7.69, 4.44, 0.312], [-3.076, 7.103, 0.312], [-3.076, 1.776, 0.312], [-4.614, 4.44, 0.312], [-9.227, 7.103, 2.199], [-9.227, 1.776, 2.199], [-1.538, 4.44, 2.199], [-6.152, 7.103, 2.199], [-6.152, 1.776, 2.199], [-7.69, 4.44, 2.199], [-3.076, 7.103, 2.199], [-3.076, 1.776, 2.199], [-4.614, 4.44, 2.199], [-1.538, 6.215, 2.83], [-1.538, 0.888, 2.83], [-3.076, 3.552, 2.83], [-7.69, 6.215, 2.83], [-7.69, 0.888, 2.83], [-9.227, 3.552, 2.83], [-4.614, 6.215, 2.83], [-4.614, 0.888, 2.83], [-6.152, 3.552, 2.83], [-1.539, 6.218, 4.72], [-1.536, 0.89, 4.727], [-3.075, 3.549, 4.722], [-7.687, 6.215, 4.722], [-7.685, 0.89, 4.722], [-9.223, 3.552, 4.72], [-4.611, 6.212, 4.724], [-4.613, 0.885, 4.721], [-6.148, 3.552, 4.719], [-9.226, 7.104, 5.345], [-9.221, 1.778, 5.352], [-1.535, 4.441, 5.338], [-6.148, 7.101, 5.349], [-6.146, 1.78, 5.348], [-7.684, 4.439, 5.348], [-3.078, 7.106, 5.353], [-3.08, 1.772, 5.352], [-4.612, 4.436, 5.352], [-1.532, 4.44, 7.212], [-9.225, 7.104, 7.227], [-9.217, 1.778, 7.243], [-7.678, 4.439, 7.233], [-6.147, 7.102, 7.236], [-6.141, 1.785, 7.235], [-3.08, 7.107, 7.242], [-3.083, 1.77, 7.241], [-4.611, 4.434, 7.244], [-1.545, 2.664, 7.844], [-6.144, 0.01, 7.848], [-9.218, 5.322, 7.851], [-3.066, 5.324, 7.852], [-1.537, 7.987, 7.871], [-7.67, 2.672, 7.88], [-6.148, 5.332, 7.874], [-4.621, 7.991, 7.895], [-4.608, 2.662, 7.892], [-1.548, 2.665, 9.71], [-6.148, 0.024, 9.718], [-9.211, 5.322, 9.731], [-3.06, 5.321, 9.734], [-1.538, 7.985, 9.768], [-7.66, 2.676, 9.789], [-4.632, 7.991, 9.816], [-6.144, 5.343, 9.78], [-4.602, 2.675, 9.829], [-9.231, 1.792, 10.347], [-1.507, 4.429, 10.352], [-9.204, 7.103, 10.345], [-3.077, 7.091, 10.414], [-7.688, 4.46, 10.458], [-6.193, 7.122, 10.458], [-6.146, 1.758, 10.468], [-4.603, 4.476, 10.43], [-3.032, 1.773, 10.478], [-4.488, 2.438, 12.325], [-8.596, 6.902, 12.273], [-9.46, 2.051, 12.293], [-2.649, 5.307, 12.351], [-6.981, 5.669, 12.474], [-1.139, 4.036, 12.603], [-7.858, 0.766, 12.698], [-3.479, 7.095, 12.647], [-5.42, 0.134, 12.616], [-8.005, 3.421, 12.779], [-4.572, 4.941, 12.686], [-2.182, 1.796, 12.815], [-6.375, 2.029, 12.811], [-10.429, 6.559, 13.013], [-5.444, 6.814, 12.954], [-3.051, 3.636, 12.997], [-8.841, 5.25, 13.023], [-0.604, 0.451, 13.08], [-5.171, 1.612, 14.143], [-5.999, 3.579, 14.095], [-3.564, 0.391, 14.179], [-9.422, 2.031, 14.308], [-8.427, 6.833, 14.311], [-2.71, 5.16, 14.384], [-7.618, 4.784, 14.368], [-8.563, 0.048, 14.531], [-4.295, 6.468, 14.487], [-1.846, 3.233, 14.516], [-3.757, 2.887, 14.85], [-7.02, 1.356, 14.893], [-6.159, 6.074, 14.854], [-9.535, 4.546, 14.895], [-2.792, 7.738, 14.936], [-3.191, 6.08, 16.06], [-4.156, 1.219, 15.93], [-9.021, 7.658, 16.03], [-6.567, 4.374, 15.915], [-0.732, 2.88, 16.031], [-1.279, 6.392, 16.532], [-2.226, 1.61, 16.453], [-7.126, 7.972, 16.522], [-4.667, 4.799, 16.442], [-8.05, 3.18, 16.502], [-2.296, 4.127, 16.558], [-4.766, 7.352, 16.466], [-8.112, 5.727, 16.484], [-5.673, 2.561, 16.484], [-9.05, 0.946, 16.505], [-9.604, 4.514, 16.987], [-2.856, 7.713, 16.993], [-6.228, 6.098, 16.953], [-3.792, 2.886, 16.937], [-7.137, 1.309, 16.975], [-3.251, 6.025, 18.098], [-4.171, 1.222, 18.065], [-9.091, 7.624, 18.113], [-6.628, 4.416, 18.048], [-0.773, 2.814, 18.088], [-1.772, 7.343, 18.526], [-2.693, 2.552, 18.466], [-6.077, 0.95, 18.51], [-5.163, 5.719, 18.479], [-8.532, 4.155, 18.493], [-10.15, 5.352, 18.765], [-1.864, 0.557, 18.744], [-6.768, 6.942, 18.745], [-4.332, 3.739, 18.711], [-7.702, 2.147, 18.756], [-3.997, 5.389, 19.886], [-4.916, 0.606, 19.905], [-9.838, 7.005, 19.953], [-7.381, 3.805, 19.894], [-1.529, 2.2, 19.885], [-2.436, 4.096, 20.311], [-4.872, 7.285, 20.34], [-8.277, 5.678, 20.319], [-5.827, 2.482, 20.342], [-9.211, 0.876, 20.366], [-2.528, 6.651, 20.397], [-3.454, 1.873, 20.372], [-6.846, 0.27, 20.441], [-5.919, 5.077, 20.376], [-9.306, 3.476, 20.404], [-10.18, 5.372, 20.877], [-1.879, 0.53, 20.868], [-6.789, 6.971, 20.825], [-4.375, 3.753, 20.822], [-7.759, 2.175, 20.858]]}}, {"contact_face": "(11-1)", "contact_strains_percent": [6.6, -5.2], "area_angstrom2": 65.5, "formula": "C64B38Ni54Si72", "electron_barrier_eV": 1.39, "hole_barrier_eV": 1.75, "interface_energy_J_per_m2": 1.85, "rough_electron_barrier_at_the_opposite_face_eV": 1.38, "k_mesh": [4, 4, 1], "largest_force_eV_per_angstrom": 0.051, "relaxation_settled": true, "thickest_mixed_layer_angstrom": 0.0, "contact_atoms": 92, "contact_atoms_over_3.6_angstrom_from_the_semiconductors": 55, "structure_from_the_learned_potential": {"lattice_angstrom": [[-1.538, 7.991, 0.0], [-7.689, -2.664, 0.0], [1.805, 2.743, 34.076]], "species": ["Ni", "Ni", "Ni", "Ni", "B", "B", "B", "B", "B", "B", "B", "Ni", "Ni", "Ni", "Ni", "Ni", "Ni", "Ni", "Ni", "Ni", "Ni", "Ni", "Ni", "B", "Si", "Si", "Si", "Si", "Si", "Si", "Si", "Si", "C", "C", "C", "C", "C", "C", "C", "C", "Si", "Si", "Si", "Si", "Si", "Si", "Si", "Si", "C", "C", "C", "C", "C", "C", "C", "C", "Si", "Si", "Si", "Si", "Si", "Si", "Si", "Si", "C", "C", "C", "C", "C", "C", "C", "C", "Si", "Si", "Si", "Si", "Si", "Si", "Si", "Si", "C", "C", "C", "C", "C", "C", "C", "C", "Si", "Si", "Si", "Si", "Si", "Si", "Si", "Si", "C", "C", "C", "C", "C", "C", "C", "C", "Si", "Si", "Si", "Si", "Si", "Si", "Si", "Si", "C", "C", "C", "C", "C", "C", "C", "C", "Si", "Si", "Si", "Si", "Si", "Si", "Si", "Si", "C", "C", "C", "C", "C", "C", "C", "C", "Si", "Si", "Si", "Si", "Si", "Si", "Si", "Si", "C", "C", "C", "C", "C", "C", "C", "C", "Si", "Si", "Si", "Si", "Si", "Si", "Si", "Si", "Ni", "Ni", "Ni", "Ni", "Ni", "Ni", "B", "B", "B", "B", "B", "B", "Ni", "Ni", "Ni", "Ni", "B", "B", "B", "B", "B", "B", "Ni", "Ni", "Ni", "Ni", "Ni", "Ni", "Ni", "Ni", "Ni", "Ni", "Ni", "Ni", "B", "B", "B", "B", "B", "B", "Ni", "Ni", "Ni", "Ni", "B", "B", "B", "B", "B", "B", "Ni", "Ni", "Ni", "Ni", "Ni", "Ni", "Ni", "Ni", "Ni", "Ni", "Ni", "Ni", "B", "B", "B", "B", "B", "B"], "cartesian_positions_angstrom": [[-1.158, 3.092, -13.567], [-7.002, 5.879, -13.582], [-3.168, 7.333, -13.392], [-4.988, 1.693, -13.334], [-8.245, 2.387, -13.034], [-4.423, 3.815, -13.036], [-5.872, -0.17, -12.976], [-3.107, 2.686, -12.823], [-6.974, 1.184, -12.794], [-2.02, 1.319, -12.801], [-5.221, 5.395, -12.751], [-6.353, 3.567, -12.496], [-7.564, -1.384, -12.452], [-2.563, 4.751, -12.42], [-3.918, -0.438, -12.455], [-8.752, 4.178, -12.302], [-1.755, 0.329, -11.067], [-1.785, 2.766, -11.088], [-4.306, 3.014, -11.082], [-7.766, 2.067, -11.058], [-6.829, 5.667, -11.047], [-6.077, 0.209, -11.052], [-4.275, 5.993, -10.999], [-8.953, 5.398, -10.685], [-7.752, -0.766, -9.874], [-4.285, -0.621, -9.867], [-1.847, 4.595, -9.76], [-7.735, 4.012, -9.765], [-5.915, 2.014, -9.761], [-3.151, 1.616, -9.732], [-5.147, 4.495, -9.69], [-2.686, 6.808, -9.626], [-7.685, -0.867, -7.954], [-4.567, -0.865, -7.935], [-1.585, 4.425, -7.862], [-6.118, 1.801, -7.87], [-7.705, 4.371, -7.857], [-3.073, 1.774, -7.855], [-4.677, 4.464, -7.848], [-3.03, 7.094, -7.807], [-6.132, -1.787, -7.352], [-7.688, 0.899, -7.299], [-3.116, 3.551, -7.251], [-1.516, 0.894, -7.26], [-4.606, 6.233, -7.238], [-4.607, 0.882, -7.233], [-6.168, 3.547, -7.183], [-1.532, 6.185, -7.17], [-1.529, 0.896, -5.362], [-3.088, 3.553, -5.355], [-6.148, -1.778, -5.409], [-7.688, 0.889, -5.383], [-1.535, 6.206, -5.307], [-4.613, 6.221, -5.346], [-4.614, 0.884, -5.346], [-6.154, 3.55, -5.314], [-7.68, -0.886, -4.743], [-1.538, 4.428, -4.721], [-4.619, -0.892, -4.731], [-6.154, 1.77, -4.72], [-7.69, 4.447, -4.719], [-3.076, 7.109, -4.719], [-3.074, 1.776, -4.726], [-4.614, 4.444, -4.716], [-7.69, -0.888, -2.836], [-1.538, 4.44, -2.836], [-4.614, -0.888, -2.836], [-6.152, 1.776, -2.836], [-7.69, 4.44, -2.836], [-3.076, 7.103, -2.836], [-3.076, 1.776, -2.836], [-4.614, 4.44, -2.836], [-6.152, 0.0, -2.205], [-7.69, 2.664, -2.205], [-3.076, 0.0, -2.205], [-4.614, 2.664, -2.205], [-6.152, 5.327, -2.205], [0.0, 0.0, -2.205], [-1.538, 2.664, -2.205], [-3.076, 5.327, -2.205], [-6.152, 0.0, -0.312], [-7.69, 2.664, -0.312], [-3.076, 0.0, -0.312], [-4.614, 2.664, -0.312], [-6.152, 5.327, -0.312], [0.0, 0.0, -0.312], [-1.538, 2.664, -0.312], [-3.076, 5.327, -0.312], [-7.69, -0.888, 0.312], [-1.538, 4.44, 0.312], [-4.614, -0.888, 0.312], [-6.152, 1.776, 0.312], [-7.69, 4.44, 0.312], [-3.076, 7.103, 0.312], [-3.076, 1.776, 0.312], [-4.614, 4.44, 0.312], [-7.69, -0.888, 2.199], [-1.538, 4.44, 2.199], [-4.614, -0.888, 2.199], [-6.152, 1.776, 2.199], [-7.69, 4.44, 2.199], [-3.076, 7.103, 2.199], [-3.076, 1.776, 2.199], [-4.614, 4.44, 2.199], [-1.538, 0.888, 2.83], [-3.076, 3.552, 2.83], [-6.152, -1.776, 2.83], [-7.69, 0.888, 2.83], [-1.538, 6.215, 2.83], [-4.614, 6.215, 2.83], [-4.614, 0.888, 2.83], [-6.152, 3.552, 2.83], [-1.541, 0.884, 4.73], [-3.072, 3.551, 4.733], [-6.151, -1.773, 4.725], [-7.69, 0.893, 4.729], [-1.539, 6.216, 4.732], [-4.614, 6.213, 4.723], [-4.611, 0.892, 4.724], [-6.147, 3.556, 4.725], [-7.694, -0.886, 5.342], [-1.539, 4.442, 5.36], [-4.61, -0.884, 5.338], [-6.148, 1.781, 5.344], [-7.686, 4.44, 5.345], [-3.082, 7.096, 5.354], [-3.074, 1.774, 5.356], [-4.608, 4.442, 5.353], [-4.605, -0.877, 7.222], [-7.685, 4.44, 7.233], [-7.699, -0.888, 7.23], [-6.142, 1.781, 7.232], [-4.605, 4.449, 7.252], [-3.093, 7.089, 7.254], [-3.073, 1.776, 7.26], [-1.537, 4.444, 7.268], [-1.548, 7.979, 7.835], [-6.147, -0.004, 7.83], [-6.149, 5.347, 7.855], [-4.611, 2.677, 7.87], [-7.673, 2.663, 7.873], [-1.538, 2.668, 7.877], [-3.082, 0.001, 7.888], [-3.075, 5.322, 7.911], [-1.562, 7.957, 9.706], [-6.152, 5.366, 9.731], [-6.159, -0.017, 9.709], [-4.607, 2.697, 9.777], [-7.641, 2.657, 9.771], [-3.091, 0.006, 9.807], [-1.543, 2.674, 9.811], [-3.06, 5.302, 9.905], [-7.684, -0.94, 10.309], [-7.679, 4.462, 10.349], [-6.108, 1.742, 10.385], [-3.098, 1.808, 10.413], [-3.058, 7.111, 10.436], [-4.693, 4.45, 10.448], [-4.663, -0.886, 10.488], [-1.448, 4.446, 10.478], [-2.984, 0.114, 11.97], [-1.26, 2.298, 12.239], [-6.598, -1.073, 12.272], [-3.796, 5.798, 12.307], [-5.19, 1.056, 12.394], [-7.774, 4.501, 12.526], [-5.65, 4.47, 12.572], [-8.52, 1.755, 12.539], [-1.718, 5.849, 12.726], [-3.298, 2.002, 12.751], [-7.136, 0.742, 12.813], [-4.589, 3.162, 12.838], [-6.043, 6.392, 13.18], [-0.785, -0.231, 13.173], [-6.561, 2.659, 13.34], [-2.673, 3.932, 13.391], [-7.834, -0.936, 13.833], [-3.879, 0.39, 13.797], [-2.682, -0.9, 13.978], [-6.55, -2.191, 14.097], [-2.901, 5.862, 14.146], [-6.721, 4.576, 14.199], [-4.708, 4.739, 14.5], [-2.069, 1.46, 14.503], [-5.932, 0.033, 14.527], [-8.578, 3.531, 14.604], [-8.208, 0.975, 14.566], [-4.379, 2.214, 14.614], [-6.789, 5.842, 15.767], [-2.954, 7.172, 15.707], [-3.722, -0.044, 15.774], [-7.575, -1.377, 15.818], [-6.412, 3.408, 15.872], [-2.568, 4.744, 15.871], [-4.336, 3.558, 16.189], [-8.183, 2.243, 16.19], [-3.061, 2.326, 16.248], [-6.932, 0.967, 16.258], [-5.703, -0.306, 16.505], [-1.848, 1.024, 16.481], [-4.694, 5.442, 16.973], [-8.532, 4.136, 17.004], [-5.063, 1.665, 16.93], [-1.208, 3.024, 16.956], [-2.523, -0.54, 17.368], [-6.369, -1.884, 17.44], [-6.662, 4.828, 17.668], [-2.821, 6.15, 17.615], [-5.395, 3.554, 17.729], [-1.541, 4.906, 17.751], [-3.31, 3.772, 18.09], [-7.175, 2.392, 18.056], [-4.505, -0.831, 18.085], [-0.657, 0.503, 18.122], [-2.954, 1.308, 18.13], [-6.809, -0.04, 18.19], [-5.354, 4.801, 19.352], [-1.535, 6.221, 19.333], [-3.871, 6.917, 19.274], [-7.678, 5.732, 19.432], [-5.042, 2.291, 19.345], [-1.192, 3.738, 19.462], [-2.936, 2.594, 19.719], [-6.822, 1.244, 19.782], [-1.674, 1.304, 19.821], [-5.566, -0.05, 19.888], [-4.301, -1.326, 20.056], [-0.458, 0.08, 20.142]]}, "structure_relaxed_in_r2scan": {"lattice_angstrom": [[-1.538, 7.991, 0.0], [-7.689, -2.664, 0.0], [1.814, 2.741, 34.08]], "species": ["Ni", "Ni", "Ni", "Ni", "B", "B", "B", "B", "B", "B", "B", "Ni", "Ni", "Ni", "Ni", "Ni", "Ni", "Ni", "Ni", "Ni", "Ni", "Ni", "Ni", "B", "Si", "Si", "Si", "Si", "Si", "Si", "Si", "Si", "C", "C", "C", "C", "C", "C", "C", "C", "Si", "Si", "Si", "Si", "Si", "Si", "Si", "Si", "C", "C", "C", "C", "C", "C", "C", "C", "Si", "Si", "Si", "Si", "Si", "Si", "Si", "Si", "C", "C", "C", "C", "C", "C", "C", "C", "Si", "Si", "Si", "Si", "Si", "Si", "Si", "Si", "C", "C", "C", "C", "C", "C", "C", "C", "Si", "Si", "Si", "Si", "Si", "Si", "Si", "Si", "C", "C", "C", "C", "C", "C", "C", "C", "Si", "Si", "Si", "Si", "Si", "Si", "Si", "Si", "C", "C", "C", "C", "C", "C", "C", "C", "Si", "Si", "Si", "Si", "Si", "Si", "Si", "Si", "C", "C", "C", "C", "C", "C", "C", "C", "Si", "Si", "Si", "Si", "Si", "Si", "Si", "Si", "C", "C", "C", "C", "C", "C", "C", "C", "Si", "Si", "Si", "Si", "Si", "Si", "Si", "Si", "Ni", "Ni", "Ni", "Ni", "Ni", "Ni", "B", "B", "B", "B", "B", "B", "Ni", "Ni", "Ni", "Ni", "B", "B", "B", "B", "B", "B", "Ni", "Ni", "Ni", "Ni", "Ni", "Ni", "Ni", "Ni", "Ni", "Ni", "Ni", "Ni", "B", "B", "B", "B", "B", "B", "Ni", "Ni", "Ni", "Ni", "B", "B", "B", "B", "B", "B", "Ni", "Ni", "Ni", "Ni", "Ni", "Ni", "Ni", "Ni", "Ni", "Ni", "Ni", "Ni", "B", "B", "B", "B", "B", "B"], "cartesian_positions_angstrom": [[-1.167, 3.09, -13.584], [-7.041, 5.851, -13.584], [-3.21, 7.316, -13.342], [-5.011, 1.694, -13.346], [-8.26, 2.368, -13.029], [-4.416, 3.798, -13.045], [-5.935, -0.184, -12.997], [-3.11, 2.683, -12.808], [-6.969, 1.216, -12.774], [-2.042, 1.31, -12.764], [-5.277, 5.343, -12.749], [-6.365, 3.553, -12.515], [-7.604, -1.424, -12.455], [-2.544, 4.74, -12.391], [-3.999, -0.443, -12.47], [-8.749, 4.161, -12.317], [-1.791, 0.358, -10.981], [-1.792, 2.793, -11.075], [-4.336, 3.068, -11.074], [-7.74, 2.096, -11.056], [-6.836, 5.651, -11.023], [-6.133, 0.165, -11.067], [-4.314, 6.033, -11.051], [-8.993, 5.365, -10.72], [-7.787, -0.798, -9.876], [-4.305, -0.565, -9.873], [-1.77, 4.608, -9.716], [-7.758, 4.012, -9.76], [-5.882, 1.946, -9.766], [-3.174, 1.682, -9.711], [-5.121, 4.542, -9.683], [-2.724, 6.764, -9.616], [-7.685, -0.876, -7.966], [-4.559, -0.854, -7.944], [-1.569, 4.429, -7.839], [-6.113, 1.8, -7.877], [-7.705, 4.372, -7.861], [-3.074, 1.784, -7.844], [-4.672, 4.468, -7.851], [-3.035, 7.089, -7.803], [-6.129, -1.784, -7.361], [-7.68, 0.89, -7.296], [-3.106, 3.556, -7.243], [-1.518, 0.894, -7.263], [-4.608, 6.238, -7.233], [-4.604, 0.887, -7.225], [-6.165, 3.546, -7.187], [-1.533, 6.193, -7.159], [-1.528, 0.895, -5.36], [-3.087, 3.556, -5.348], [-6.143, -1.777, -5.41], [-7.682, 0.887, -5.378], [-1.532, 6.208, -5.299], [-4.613, 6.223, -5.342], [-4.612, 0.885, -5.339], [-6.152, 3.549, -5.317], [-7.677, -0.888, -4.744], [-1.535, 4.429, -4.721], [-4.617, -0.891, -4.73], [-6.152, 1.77, -4.719], [-7.686, 4.448, -4.72], [-3.074, 7.11, -4.718], [-3.072, 1.778, -4.725], [-4.614, 4.445, -4.715], [-7.69, -0.888, -2.836], [-1.538, 4.44, -2.836], [-4.614, -0.888, -2.836], [-6.152, 1.776, -2.836], [-7.69, 4.44, -2.836], [-3.076, 7.103, -2.836], [-3.076, 1.776, -2.836], [-4.614, 4.44, -2.836], [-6.152, 0.0, -2.205], [-7.69, 2.664, -2.205], [-3.076, 0.0, -2.205], [-4.614, 2.664, -2.205], [-6.152, 5.327, -2.205], [0.0, 0.0, -2.205], [-1.538, 2.664, -2.205], [-3.076, 5.327, -2.205], [-6.152, 0.0, -0.312], [-7.69, 2.664, -0.312], [-3.076, 0.0, -0.312], [-4.614, 2.664, -0.312], [-6.152, 5.327, -0.312], [0.0, 0.0, -0.312], [-1.538, 2.664, -0.312], [-3.076, 5.327, -0.312], [-7.69, -0.888, 0.312], [-1.538, 4.44, 0.312], [-4.614, -0.888, 0.312], [-6.152, 1.776, 0.312], [-7.69, 4.44, 0.312], [-3.076, 7.103, 0.312], [-3.076, 1.776, 0.312], [-4.614, 4.44, 0.312], [-7.69, -0.888, 2.199], [-1.538, 4.44, 2.199], [-4.614, -0.888, 2.199], [-6.152, 1.776, 2.199], [-7.69, 4.44, 2.199], [-3.076, 7.103, 2.199], [-3.076, 1.776, 2.199], [-4.614, 4.44, 2.199], [-1.538, 0.888, 2.83], [-3.076, 3.552, 2.83], [-6.152, -1.776, 2.83], [-7.69, 0.888, 2.83], [-1.538, 6.215, 2.83], [-4.614, 6.215, 2.83], [-4.614, 0.888, 2.83], [-6.152, 3.552, 2.83], [-1.538, 0.882, 4.726], [-3.069, 3.549, 4.73], [-6.148, -1.776, 4.724], [-7.686, 0.889, 4.725], [-1.537, 6.214, 4.728], [-4.612, 6.212, 4.719], [-4.609, 0.89, 4.721], [-6.146, 3.553, 4.723], [-7.69, -0.89, 5.34], [-1.533, 4.44, 5.354], [-4.606, -0.886, 5.339], [-6.145, 1.779, 5.344], [-7.685, 4.438, 5.347], [-3.08, 7.095, 5.352], [-3.073, 1.772, 5.354], [-4.606, 4.439, 5.35], [-4.6, -0.881, 7.222], [-7.681, 4.438, 7.231], [-7.69, -0.894, 7.222], [-6.136, 1.778, 7.23], [-4.603, 4.443, 7.241], [-3.087, 7.088, 7.248], [-3.071, 1.772, 7.254], [-1.526, 4.44, 7.252], [-1.545, 7.976, 7.844], [-6.143, -0.008, 7.828], [-6.144, 5.342, 7.855], [-4.606, 2.676, 7.877], [-7.664, 2.661, 7.874], [-1.531, 2.662, 7.863], [-3.074, -0.003, 7.892], [-3.066, 5.314, 7.896], [-1.558, 7.959, 9.715], [-6.15, 5.369, 9.725], [-6.158, -0.011, 9.701], [-4.602, 2.704, 9.784], [-7.628, 2.662, 9.768], [-3.083, 0.006, 9.806], [-1.529, 2.672, 9.776], [-3.042, 5.294, 9.843], [-7.678, -0.937, 10.333], [-7.675, 4.466, 10.367], [-6.103, 1.735, 10.399], [-3.081, 1.819, 10.413], [-3.05, 7.084, 10.444], [-4.677, 4.478, 10.444], [-4.664, -0.88, 10.479], [-1.442, 4.445, 10.442], [-2.99, 0.114, 11.972], [-1.275, 2.295, 12.297], [-6.617, -1.053, 12.319], [-3.831, 5.814, 12.38], [-5.216, 1.073, 12.41], [-7.759, 4.545, 12.535], [-5.608, 4.543, 12.567], [-8.61, 1.719, 12.517], [-1.708, 5.874, 12.732], [-3.324, 2.005, 12.768], [-7.175, 0.764, 12.832], [-4.617, 3.16, 12.86], [-6.053, 6.442, 13.211], [-0.78, -0.214, 13.196], [-6.563, 2.688, 13.326], [-2.708, 3.923, 13.413], [-7.858, -0.94, 13.878], [-3.904, 0.419, 13.805], [-2.672, -0.862, 13.989], [-6.529, -2.161, 14.112], [-2.886, 5.865, 14.174], [-6.728, 4.589, 14.216], [-4.716, 4.775, 14.53], [-2.099, 1.438, 14.528], [-5.964, 0.055, 14.545], [-8.564, 3.56, 14.614], [-8.253, 0.983, 14.589], [-4.4, 2.225, 14.638], [-6.768, 5.875, 15.769], [-2.935, 7.198, 15.712], [-3.732, -0.033, 15.785], [-7.578, -1.316, 15.86], [-6.413, 3.427, 15.882], [-2.554, 4.773, 15.89], [-4.334, 3.574, 16.195], [-8.185, 2.252, 16.204], [-3.108, 2.29, 16.3], [-6.984, 0.931, 16.307], [-5.726, -0.301, 16.524], [-1.865, 1.028, 16.508], [-4.683, 5.438, 16.987], [-8.529, 4.14, 17.026], [-5.09, 1.649, 16.928], [-1.248, 3.014, 16.993], [-2.535, -0.549, 17.363], [-6.378, -1.891, 17.446], [-6.641, 4.856, 17.646], [-2.804, 6.182, 17.592], [-5.421, 3.528, 17.727], [-1.565, 4.891, 17.78], [-3.334, 3.746, 18.095], [-7.196, 2.362, 18.05], [-4.518, -0.867, 18.08], [-0.678, 0.486, 18.128], [-2.992, 1.281, 18.167], [-6.84, -0.063, 18.234], [-5.357, 4.784, 19.346], [-1.51, 6.225, 19.338], [-3.852, 6.914, 19.271], [-7.692, 5.732, 19.443], [-5.06, 2.25, 19.332], [-1.201, 3.738, 19.492], [-2.954, 2.6, 19.723], [-6.843, 1.236, 19.793], [-1.687, 1.295, 19.854], [-5.591, -0.081, 19.927], [-4.298, -1.35, 20.048], [-0.464, 0.074, 20.186]]}}], "notes_on_the_results": {"notes": ["the search could add or remove atoms at the chemical potentials given, as if from a reservoir, and the interface energy includes what that gained; had the two crystals been their only source, with pure elements left over, the same cells would give 2.26 J/m², or less if those elements reacted in turn"]}, "run_times": ["structure search with the learned potential PET-MAD, 3 runs (228 to 270 atoms): 1,533 to 2,364 s each on 16 vCPUs (AMD EPYC).", "r²SCAN relaxation in our DFT code, 3 runs (228 to 270 atoms): 257 to 394 s each on 16 vCPUs (Intel Xeon).", "r²SCAN single point in our DFT code (246 atoms): 1,885 s on 16 vCPUs (AMD EPYC).", "r²SCAN single point in our DFT code, 2 runs (228 to 270 atoms): 236 to 885 s each on 16 vCPUs (AMD EPYC, Intel Xeon)."]}